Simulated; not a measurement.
{"formula": "SrYGa", "space_group": "Cmcm", "property": "magnetic ground state among collinear orders", "method": {"name": "r²SCAN", "program": "dft", "known_error": "On metals with no moment on V to Ni or in an f shell in our tests, it told rightly whether a magnet has a net moment or is an antiferromagnet in 4 of 7, gave moments to 7 of 18 that have no magnetic order, and made weak magnets' moments several times too large. Its competing phases and elements may have used any of our builds. Put on one zero, their energies agreed within 0.13 meV per atom in nine of ten, but about one magnetic run in fifty ended in another state."}, "notes": ["The moments are spins alone, and a site's is that within a sphere whose radius is about 0.4 of its atom's shortest bond."], "caution": "Some of these results are doubtful; see the notes after them.", "values": {"magnetic_order": "antiferromagnetic", "kind_of_order_is_decided_in_this_method": true, "net_moment_μB_per_formula_unit": 0.0, "site_moments_μB": {"Sr": [0.08, -0.08], "Y": [0.15, -0.15]}, "list_of_orders": [{"order": "the ground state's order", "energy_meV_per_magnetic_atom": -7.8}, {"order": "parallel spins", "energy_meV_per_magnetic_atom": 0}, {"order": "no moments", "energy_meV_per_magnetic_atom": 17.6}]}, "structure": {"cell": {"a": 4.312, "b": 23.229, "c": 4.101}, "sites": [["Sr", "4c", 0, 0.1808, 0.25], ["Y", "4c", 0, 0.4376, 0.25], ["Ga", "4c", 0, 0.0357, 0.25]], "relaxed_in": "r²SCAN", "starting_structure": "a calculated one from the Alexandria database"}, "ground_state": {"method": "r²SCAN", "program": "dft", "energy_above_hull_meV_per_atom": 83}, "notes_on_the_results": {"notes": ["By their coarse meshes of k-points, the list's energies can be several meV off.", "Spins are parallel out to 8.62 Å, and opposed in all of the Y–Y pairs at 9.21 Å and in none at 9.27 Å. The spins form (010) layers 2.9 to 8.7 Å apart, two up and two down. Only some starts reach its moments, and DFT often gives such a metal moments that the real one lacks, so this one's may not be real.", "This is the lowest state found from seven collinear starts. The list's distances and energies, per Y, are from rougher runs with fewer k-points, on the structure relaxed from parallel spins. With the two compared states relaxed and with the full k-points, this state lies 8.6 meV per Y below the state without moments."]}}